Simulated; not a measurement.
{"formula": "FePO4·2H2O", "space_group": "P2_1/c", "property": "a calculation that gave no result", "of": {"calculation": "Bader's analysis"}, "method": {"name": "Bader's analysis, for the crystal as relaxed in r²SCAN+U (U = 2.5 eV on Fe)", "program": "dft"}, "notes": ["The remaining notes are on the crystal's structure and ground state.", "In our tests on oxides, the gap in r²SCAN with a U missed measured ones by 0.5 eV on average, and was about as often too wide as too narrow.", "r²SCAN+U can choose the wrong magnetic order, or give one to a crystal that really has none."], "caution": "The crystal's structure or ground state is in some doubt; see the notes after the results.", "structure": {"cell": {"a": 5.26, "b": 10.019, "c": 9.917, "beta": 119.45}, "sites": [["Fe", "4e", 0.1245, 0.1749, 0.2097], ["H", "4e", 0.0898, 0.0372, 0.7471], ["H", "4e", 0.3483, 0.1567, 0.519], ["H", "4e", 0.3618, 0.5582, 0.2958], ["H", "4e", 0.4072, 0.6846, 0.0239], ["P", "4e", 0.2625, 0.6432, 0.673], ["O", "4e", 0.0591, 0.6721, 0.7402], ["O", "4e", 0.1438, 0.7081, 0.5124], ["O", "4e", 0.1488, 0.5575, 0.2506], ["O", "4e", 0.2869, 0.0093, 0.1632], ["O", "4e", 0.4036, 0.1398, 0.4399], ["O", "4e", 0.4342, 0.2038, 0.7181]], "relaxed_in": "r²SCAN+U (U = 2.5 eV on Fe)", "starting_structure": "a measured one from the Crystallography Open Database"}, "ground_state": {"method": "r²SCAN+U", "program": "dft", "energy_above_hull_meV_per_atom": 0, "magnetic_order": "antiferromagnetic"}, "notes_on_the_results": {"notes": ["The DFT code has no result, since this run didn't finish.", "The remaining notes are on the crystal's structure and ground state.", "The crystal's relaxation moved far from the starting structure."]}, "run_times": {"this_calculation": ["r²SCAN+U single point with Bader charges, stopped by an error, 2 runs (48 atoms, 84 k-points, spin-polarised): 2.2 to 2.5 min each on 16 vCPUs (AMD EPYC).", "r²SCAN+U single point with Bader charges, stopped by an error (48 atoms, 84 k-points, spin-polarised): 3.5 min on 32 vCPUs (AMD EPYC).", "Together these used 3.1 vCPU-hours."]}}